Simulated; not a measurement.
{"formula": "Sr2LaMg", "space_group": "P4mm", "property": "plasma frequency and Fermi velocity", "method": {"name": "r²SCAN", "program": "The DFT code and BoltzTraP2 26.3.1", "known_error": "In our tests on 28 metals, its plasma frequencies missed the measured ones by 13% in the median and were mostly too high, most of all in the magnets Fe and FeSn, at 1.7 and 2.6 times the measured."}, "notes": ["BoltzTraP2 interpolated the bands from 312 irreducible k-points. The sums over the Fermi surface are at 300 K, without spin–orbit coupling. The plasma frequency is Drude's, unscreened. All electrons are taken to have one mean free path λ, which isn't calculated. Correlations that make electrons heavier are left out.", "These are the figures of the magnetic order that is given, and can change much with that order.", "The remaining notes are on the crystal's structure and ground state.", "r²SCAN can give a metal moments that are too large, or that the real one lacks, and can choose the wrong order."], "values": {"plasma_frequency_eV": 1.76, "rms_fermi_velocity_1e5_m_per_s": 2.5, "resistivity_times_mean_free_path_1e-16_ohm_m2": 46.4, "lowest_plasma_frequency_eV": 0.76, "highest_plasma_frequency_eV": 2.08, "resistivity_times_mean_free_path_along_best_axis_1e-16_ohm_m2": 34.2, "resistivity_times_mean_free_path_along_worst_axis_1e-16_ohm_m2": 164, "spin_polarisation_of_current_percent": -16}, "structure": {"cell": {"a": 4.122, "c": 10.166}, "sites": [["Sr", "1a", 0, 0, 0], ["Sr", "1b", 0.5, 0.5, 0.3292], ["La", "1a", 0, 0, 0.6093], ["Mg", "1b", 0.5, 0.5, 0.7855]], "relaxed_in": "r²SCAN", "starting_structure": "a calculated one from the Alexandria database"}, "ground_state": {"method": "r²SCAN", "program": "dft", "energy_above_hull_meV_per_atom": 62, "magnetic_order": "ferromagnetic"}, "notes_on_the_results": {"notes": ["The plasma frequency is 2.08 eV in the ab plane and 0.76 along c, with a root mean square of 1.76.", "The resistivity times λ is 34.2 × 10⁻¹⁶ Ω m² in the ab plane and 164 along c, with a harmonic mean of 46.4.", "The mean plasma frequency is 1.13 eV for the majority spin and 1.34 eV for the minority spin, which add in squares. In these sums the two spins have 0.61 and 0.20 states per eV and atom, with root-mean-square velocities of 1.87 and 3.81 × 10⁵ m/s. With one relaxation time, the current's spin polarisation is 16%, in favour of the minority spin."]}, "run_times": {"this_property": ["r²SCAN single point with band energies, 5 runs (4 atoms, 1,280 k-points, spin-polarised): from 26 s (bands at 56 k-points) to 41 s (bands at 320 k-points) on 16 vCPUs, summing to 2.8 min.", "BoltzTraP2, band interpolation and Boltzmann transport, 3 runs (4 atoms): from 3 s (7 bands, 56 irreducible k-points) to 4 s (9 bands, 312 irreducible k-points) on 4 vCPUs (Intel Xeon), summing to 11 s.", "Together these used 45 vCPU-minutes."]}}